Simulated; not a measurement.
{"formula": "HgCd3Te4", "space_group": "P-4m2", "property": "electronic permittivity and Born charges", "method": {"name": "HSE06 perturbation theory, with the ions held, on the structure from r²SCAN+rVV10", "program": "dft", "known_error": "In our tests of HSE06 on 19 crystals without moments, the electronic permittivity was typically 2% from the measured one, and at worst 35% too low."}, "notes": ["The structure's stability wasn't tested in HSE06.", "The remaining notes are on the crystal's structure and ground state.", "The ground state's two gaps alone don't show whether spin–orbit coupling has inverted the bands.", "Without spin–orbit coupling, a narrow gap in r²SCAN+rVV10 of a compound of Sb, Te, Hg or Tl can be too wide as well as too narrow.", "With spin–orbit coupling a gap in r²SCAN+rVV10 is usually too narrow, unless the bands are inverted, so it needn't be nearer the real one than the gap without."], "caution": "Some of these results are doubtful; see the notes after them.", "structure": {"cell": {"a": 4.612, "c": 13.029}, "sites": [["Hg", "1a", 0, 0, 0], ["Cd", "1d", 0, 0, 0.5], ["Cd", "2f", 0.5, 0.5, 0.2501], ["Te", "2g", 0, 0.5, 0.1256], ["Te", "2g", 0, 0.5, 0.625]], "relaxed_in": "r²SCAN+rVV10", "starting_structure": "a calculated one from the Alexandria database"}, "values": {"electronic_permittivity": null, "refractive_index": null, "principal_refractive_indices": null, "birefringence": null, "reflectance_below_the_gap": null, "electronic_polarisability_Å3_per_formula_unit": null, "electronic_permittivity_tensor": null, "born_charges_e": null}, "ground_state": {"method": "r²SCAN+rVV10", "program": "dft", "energy_above_hull_meV_per_atom": 3, "magnetic_order": "none"}, "notes_on_the_results": {"notes": ["The numbers that follow are only as calculated, and are too unsure to count as results. The response to a field didn't converge with the k-points of our usual mesh, and no finer one was run.", "Electronic permittivity ε∞, with the ions held: 7.53 in the plane of a and b and 7.40 along c, with a mean of 7.49. Well below the gap and above the vibrations, the mean gives a refractive index of 2.737, and the birefringence is 0.024, with the lower index for a field along c.", "Born charges in e, as means over directions: Hg +2.73 (principal values +2.42, +2.89 and +2.89), Cd1 +2.29, Cd2 +2.24, Te1 −2.42, Te2 −2.33.", "Where the gap without exact exchange is narrow or closed, as it is here, HSE06's electronic permittivity can be far off.", "Spin–orbit coupling may invert the bands, and these values, which leave it out, could then be far off."]}, "run_times": {"this_property": ["HSE06 single point (8 atoms, 32 k-points): 60 s on 16 vCPUs (AMD EPYC).", "HSE06 DFPT permittivity and Born charges with their ground state (8 atoms, 32 k-points): 9.6 min on 16 vCPUs (Intel Xeon).", "Together these used 2.8 vCPU-hours."]}}